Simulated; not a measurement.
{"series": "Loss of X from ZrX4 as a radical, in the gas", "what_changes": "the ligand X", "about": "These values are gathered from the members' own records, and the series may have further members that aren't given here. A pair of members is compared in the methods that have both. The methods disagree on it if two put it in opposite orders, each by more than any stated margin, and it's otherwise too close to tell if one is within that margin. Signs are counted likewise. A percentage is null where the mean size is within the margin. Agreement between methods doesn't show that they're right.", "quantities": [{"quantity": "the reaction's enthalpy at 298 K, in kJ/mol", "methods_and_checks": ["Single points, in Gaussian bases, on PBE0-D3(BJ) structures, with shared vibrational and spin–orbit terms. CCSD(T) is in a triple-zeta basis, with MP2's correction to quadruple zeta. A member may never have been made. The check that follows covers only the members that are marked as within it. On 30 measured transition metals' bond enthalpies (nearly all to F, Cl or methyl, and none of them to Zr or Hf), ωB97M-V is off by a mean of 18 kJ/mol (4.8%), and passes the marks that were set beforehand."], "members": [{"member": "ZrH4 (X = H)", "ωB97M-V": 304.5, "PBE0-D3(BJ)": 291.1, "r²SCAN-D4": 295.1, "ωB97M(2)": 300.3, "CCSD(T)": 306.7}, {"member": "ZrMe4 (X = Me)", "ωB97M-V": 316.1, "PBE0-D3(BJ)": 304.8, "r²SCAN-D4": 292.3, "ωB97M(2)": 313.2, "CCSD(T)": 312.8}, {"member": "ZrEt4 (X = Et)", "ωB97M-V": 292.4, "PBE0-D3(BJ)": 277.3, "r²SCAN-D4": 263.4, "ωB97M(2)": 290.7, "CCSD(T)": 292.8}, {"member": "Zr(nPr)4 (X = nPr, propyl)", "ωB97M-V": 298.1, "PBE0-D3(BJ)": 283.0, "r²SCAN-D4": 269.7, "ωB97M(2)": 297.1, "CCSD(T)": 299.5}, {"member": "Zr(iPr)4 (X = iPr, isopropyl)", "ωB97M-V": 271.3, "PBE0-D3(BJ)": 256.8, "r²SCAN-D4": 242.6, "ωB97M(2)": 273.6, "CCSD(T)": 276.6}, {"member": "Zr(iBu)4 (X = iBu, isobutyl)", "ωB97M-V": 306.1, "PBE0-D3(BJ)": 290.0, "r²SCAN-D4": 277.9, "ωB97M(2)": 305.4}, {"member": "Zr(tBu)4 (X = tBu, tert-butyl)", "ωB97M-V": 261.1, "PBE0-D3(BJ)": 241.3, "r²SCAN-D4": 222.3, "ωB97M(2)": 262.7}, {"member": "Zr(vinyl)4 (X = vinyl, vinyl)", "ωB97M-V": 312.2, "PBE0-D3(BJ)": 297.3, "r²SCAN-D4": 288.7, "ωB97M(2)": 312.1, "CCSD(T)": 311.5}, {"member": "ZrPh4 (X = Ph)", "ωB97M-V": 351.4, "PBE0-D3(BJ)": 344.3, "r²SCAN-D4": 324.5, "ωB97M(2)": 353.5}, {"member": "Zr(SiH3)4 (X = SiH3, silyl)", "ωB97M-V": 221.5, "PBE0-D3(BJ)": 220.9, "r²SCAN-D4": 214.4, "ωB97M(2)": 224.5, "CCSD(T)": 228.7}, {"member": "Zr(SiMe3)4 (X = SiMe3, trimethylsilyl)", "ωB97M-V": 235.1, "PBE0-D3(BJ)": 232.1, "r²SCAN-D4": 219.7, "ωB97M(2)": 238.3}, {"member": "ZrF4 (X = F)", "ωB97M-V": 651.7, "PBE0-D3(BJ)": 638.2, "r²SCAN-D4": 650.7, "ωB97M(2)": 648.6, "CCSD(T)": 650.5}, {"member": "ZrCl4 (X = Cl)", "ωB97M-V": 473.1, "PBE0-D3(BJ)": 473.3, "r²SCAN-D4": 481.3, "ωB97M(2)": 473.0, "CCSD(T)": 469.7}, {"member": "ZrBr4 (X = Br)", "ωB97M-V": 391.9, "PBE0-D3(BJ)": 405.1, "r²SCAN-D4": 413.0, "ωB97M(2)": 406.5, "CCSD(T)": 406.3}, {"member": "ZrI4 (X = I)", "ωB97M-V": 305.9, "PBE0-D3(BJ)": 327.2, "r²SCAN-D4": 328.3, "ωB97M(2)": 331.2, "CCSD(T)": 330.3}, {"member": "Zr(NCO)4 (X = NCO, isocyanato)", "ωB97M-V": 493.7, "PBE0-D3(BJ)": 494.4, "r²SCAN-D4": 490.0, "ωB97M(2)": 500.2, "CCSD(T)": 497.1}, {"member": "Zr(NH2)4 (X = NH2, amido)", "ωB97M-V": 416.2, "PBE0-D3(BJ)": 398.9, "r²SCAN-D4": 391.5, "ωB97M(2)": 414.9, "CCSD(T)": 411.1}, {"member": "Zr(NHMe)4 (X = NHMe, methylamido)", "ωB97M-V": 383.3, "PBE0-D3(BJ)": 364.4, "r²SCAN-D4": 355.1, "ωB97M(2)": 384.0, "CCSD(T)": 382.7}, {"member": "Zr(NHtBu)4 (X = NHtBu, tert-butylamido)", "ωB97M-V": 394.4, "PBE0-D3(BJ)": 373.9, "r²SCAN-D4": 360.1, "ωB97M(2)": 391.7}, {"member": "Zr(NMe2)4 (X = NMe2, dimethylamido)", "ωB97M-V": 367.7, "PBE0-D3(BJ)": 350.6, "r²SCAN-D4": 339.1, "ωB97M(2)": 370.3, "CCSD(T)": 369.7}, {"member": "Zr(NEtMe)4 (X = NEtMe, ethylmethylamido)", "ωB97M-V": 372.9, "PBE0-D3(BJ)": 355.8, "r²SCAN-D4": 342.8, "ωB97M(2)": 375.2}, {"member": "Zr(NEt2)4 (X = NEt2, diethylamido)", "ωB97M-V": 371.0, "PBE0-D3(BJ)": 352.5, "r²SCAN-D4": 336.9, "ωB97M(2)": 371.9}, {"member": "Zr(NiPr2)4 (X = NiPr2, diisopropylamido)", "note": "Without the double hybrid the functionals' values of the reaction energy still span 48 kJ/mol, and no CCSD(T) decides between them.", "ωB97M-V": 344.4, "PBE0-D3(BJ)": 318.5, "r²SCAN-D4": 296.8, "ωB97M(2)": 342.8}, {"member": "Zr(OH)4 (X = OH, hydroxo)", "ωB97M-V": 519.2, "PBE0-D3(BJ)": 504.3, "r²SCAN-D4": 506.3, "ωB97M(2)": 517.5, "CCSD(T)": 517.1}, {"member": "Zr(OMe)4 (X = OMe, methoxo)", "ωB97M-V": 464.6, "PBE0-D3(BJ)": 447.0, "r²SCAN-D4": 442.7, "ωB97M(2)": 467.3, "CCSD(T)": 472.2}, {"member": "Zr(OEt)4 (X = OEt, ethoxo)", "ωB97M-V": 467.3, "PBE0-D3(BJ)": 449.9, "r²SCAN-D4": 444.4, "ωB97M(2)": 470.6, "CCSD(T)": 477.2}, {"member": "Zr(OiPr)4 (X = OiPr, isopropoxo)", "ωB97M-V": 479.3, "PBE0-D3(BJ)": 462.1, "r²SCAN-D4": 455.3, "ωB97M(2)": 481.0}, {"member": "Zr(OtBu)4 (X = OtBu, tert-butoxo)", "ωB97M-V": 484.9, "PBE0-D3(BJ)": 467.5, "r²SCAN-D4": 459.2, "ωB97M(2)": 486.0}, {"member": "Zr(OSiMe3)4 (X = OSiMe3, trimethylsiloxo)", "ωB97M-V": 564.8, "PBE0-D3(BJ)": 551.3, "r²SCAN-D4": 541.6, "ωB97M(2)": 566.6}, {"member": "Zr(SH)4 (X = SH, sulfanyl)", "ωB97M-V": 368.3, "PBE0-D3(BJ)": 370.6, "r²SCAN-D4": 370.5, "ωB97M(2)": 372.9, "CCSD(T)": 369.4}, {"member": "Zr(SMe)4 (X = SMe, methanethiolato)", "ωB97M-V": 352.3, "PBE0-D3(BJ)": 351.6, "r²SCAN-D4": 347.8, "ωB97M(2)": 359.3, "CCSD(T)": 356.2}], "agreement": {"margin": 4.0, "all methods": {"on_each_member's_sign": {"agree": 31, "disagree": 0}, "on_each_pair's_order": {"agree": 432, "disagree": 15, "too_close_to_tell": 18}}, "PBE0-D3(BJ) against ωB97M-V": {"on_each_member's_sign": {"agree": 31, "disagree": 0}, "on_each_pair's_order": {"agree": 443, "disagree": 8, "too_close_to_tell": 14}, "mean_difference": -11.0, "mean_absolute_difference_as_percent_of_the_mean_size": 3.5, "mean_absolute_difference_in_changes_between_members_as_percent_of_their_mean_size": 9.5}, "r²SCAN-D4 against ωB97M-V": {"on_each_member's_sign": {"agree": 31, "disagree": 0}, "on_each_pair's_order": {"agree": 435, "disagree": 13, "too_close_to_tell": 17}, "mean_difference": -18.5, "mean_absolute_difference_as_percent_of_the_mean_size": 5.7, "mean_absolute_difference_in_changes_between_members_as_percent_of_their_mean_size": 15.8}, "ωB97M(2) against ωB97M-V": {"on_each_member's_sign": {"agree": 31, "disagree": 0}, "on_each_pair's_order": {"agree": 449, "disagree": 2, "too_close_to_tell": 14}, "mean_difference": 2.14, "mean_absolute_difference_as_percent_of_the_mean_size": 0.9, "mean_absolute_difference_in_changes_between_members_as_percent_of_their_mean_size": 4.6}, "CCSD(T) against ωB97M-V": {"on_each_member's_sign": {"agree": 20, "disagree": 0}, "on_each_pair's_order": {"agree": 182, "disagree": 3, "too_close_to_tell": 5}, "mean_difference": 3.34, "mean_absolute_difference_as_percent_of_the_mean_size": 1.3, "mean_absolute_difference_in_changes_between_members_as_percent_of_their_mean_size": 6.3}}}, {"quantity": "the length of the bond that breaks, in Å", "methods_and_checks": ["Relaxed in PBE0-D3(BJ), in the DFT code. On 33 measured gas-phase bond lengths, PBE0-D3(BJ) is off by a mean of 0.009 Å (0.5%), and passes the marks that were set beforehand."], "members": [{"member": "ZrH4 (X = H)", "PBE0-D3(BJ)": 1.843}, {"member": "ZrMe4 (X = Me)", "PBE0-D3(BJ)": 2.215}, {"member": "ZrEt4 (X = Et)", "PBE0-D3(BJ)": 2.226}, {"member": "Zr(nPr)4 (X = nPr, propyl)", "PBE0-D3(BJ)": 2.227}, {"member": "Zr(iPr)4 (X = iPr, isopropyl)", "PBE0-D3(BJ)": 2.233}, {"member": "Zr(iBu)4 (X = iBu, isobutyl)", "PBE0-D3(BJ)": 2.228}, {"member": "Zr(tBu)4 (X = tBu, tert-butyl)", "PBE0-D3(BJ)": 2.256}, {"member": "Zr(vinyl)4 (X = vinyl, vinyl)", "PBE0-D3(BJ)": 2.192}, {"member": "ZrPh4 (X = Ph)", "PBE0-D3(BJ)": 2.208}, {"member": "Zr(SiH3)4 (X = SiH3, silyl)", "PBE0-D3(BJ)": 2.742}, {"member": "Zr(SiMe3)4 (X = SiMe3, trimethylsilyl)", "PBE0-D3(BJ)": 2.752}, {"member": "ZrF4 (X = F)", "PBE0-D3(BJ)": 1.891}, {"member": "ZrCl4 (X = Cl)", "PBE0-D3(BJ)": 2.316}, {"member": "ZrBr4 (X = Br)", "PBE0-D3(BJ)": 2.463}, {"member": "ZrI4 (X = I)", "PBE0-D3(BJ)": 2.676}, {"member": "Zr(NCO)4 (X = NCO, isocyanato)", "PBE0-D3(BJ)": 2.021}, {"member": "Zr(NH2)4 (X = NH2, amido)", "PBE0-D3(BJ)": 2.047}, {"member": "Zr(NHMe)4 (X = NHMe, methylamido)", "PBE0-D3(BJ)": 2.054}, {"member": "Zr(NHtBu)4 (X = NHtBu, tert-butylamido)", "PBE0-D3(BJ)": 2.057}, {"member": "Zr(NMe2)4 (X = NMe2, dimethylamido)", "PBE0-D3(BJ)": 2.056}, {"member": "Zr(NEtMe)4 (X = NEtMe, ethylmethylamido)", "PBE0-D3(BJ)": 2.067}, {"member": "Zr(NEt2)4 (X = NEt2, diethylamido)", "PBE0-D3(BJ)": 2.067}, {"member": "Zr(NiPr2)4 (X = NiPr2, diisopropylamido)", "PBE0-D3(BJ)": 2.088}, {"member": "Zr(OH)4 (X = OH, hydroxo)", "PBE0-D3(BJ)": 1.932}, {"member": "Zr(OMe)4 (X = OMe, methoxo)", "PBE0-D3(BJ)": 1.926}, {"member": "Zr(OEt)4 (X = OEt, ethoxo)", "PBE0-D3(BJ)": 1.927}, {"member": "Zr(OiPr)4 (X = OiPr, isopropoxo)", "PBE0-D3(BJ)": 1.928}, {"member": "Zr(OtBu)4 (X = OtBu, tert-butoxo)", "PBE0-D3(BJ)": 1.925}, {"member": "Zr(OSiMe3)4 (X = OSiMe3, trimethylsiloxo)", "PBE0-D3(BJ)": 1.94}, {"member": "Zr(SH)4 (X = SH, sulfanyl)", "PBE0-D3(BJ)": 2.423}, {"member": "Zr(SMe)4 (X = SMe, methanethiolato)", "PBE0-D3(BJ)": 2.428}]}]}